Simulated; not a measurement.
{"formula": "YTa2Ga2", "space_group": "I4/mmm", "property": "relaxed structure and formation energy", "method": {"name": "r²SCAN", "program": "dft", "known_error": "On alloys and other crystals with few anions or none in our tests, it missed measured formation enthalpies by 0.05 eV per atom and volumes by 1.5% on average. Its competing phases and elements may have used any of our builds. Put on one zero, their energies agreed within 0.13 meV per atom in nine of ten, but about one magnetic run in fifty ended in another state."}, "notes": ["A learned potential took the relaxation's first steps, and DFT finished it. No distortion of lower symmetry was looked for, except any that an order of spins or orbitals brings, so the crystal may be unstable against one.", "The values with spin–orbit coupling rest on a further run, with no atom moved. All the others leave it out.", "The hull is built from a list of measured and predicted phases of these elements, in the same method. Most of those were relaxed by a learned potential and then loosely by DFT, which in a few left the potential's cell as it was.", "In our tests the cohesive energies of 22 transition metals missed by 0.4 eV per atom on average, and a compound carries its elements' errors in proportion.", "The states at the Fermi level are averaged over about 0.1 eV.", "The formation energy is relative to hcp Y (ferromagnetic in r²SCAN, unlike the real metal; the moments lower that metal by about 40 meV per Y atom), bcc Ta and α-Ga.", "Our list of phases has no other structure of this formula, so none was compared."], "values": {"formation_energy_eV_per_atom": -0.384, "energy_above_hull_meV_per_atom": 106, "cohesive_energy_eV_per_atom": 5.53, "band_gap_eV": 0.0, "states_at_fermi_level_per_eV_per_atom": 0.66, "unenhanced_sommerfeld_coefficient_mJ_per_K2_per_mol_of_atoms": 1.54, "density_g_per_cm3": 10.0, "volume_Å3_per_atom": 19.6, "magnetic_order": "none", "formation_energy_with_spin_orbit_eV_per_atom": -0.382, "band_gap_with_spin_orbit_eV": 0.0, "states_at_fermi_level_with_spin_orbit_per_eV_per_atom": 0.67, "dimensions_of_bonding": 3, "is_polar": false, "nearest_neighbours_Å": {"Ga–Ga": 2.44, "Ta–Ga": 2.71, "Y–Ga": 3.09}, "neighbours": {"Y": "8 Ga at 3.09 Å and 8 Ta at 3.65 Å", "Ta": "4 Ga at 2.71 Å, 4 Ta at 2.84 Å and 4 Y at 3.65 Å", "Ga": "1 Ga at 2.44 Å, 4 Ta at 2.71 Å and 4 Y at 3.09 Å"}, "lowest_mixture_of_other_formulas": [{"formula": "Ta2Ga", "space_group": "I4/mcm", "share_of_atoms": 0.6, "formation_energy_eV_per_atom": -0.308, "structure_is_from": "OQMD"}, {"formula": "YGa", "space_group": "Cmcm", "share_of_atoms": 0.4, "formation_energy_eV_per_atom": -0.764, "structure_is_from": "the Materials Project"}], "energy_above_that_mixture_meV_per_atom": 106}, "structure": {"cell": {"a": 4.01, "c": 12.187}, "sites": [["Y", "2a", 0, 0, 0], ["Ta", "4d", 0, 0.5, 0.25], ["Ga", "4e", 0, 0, 0.3998]], "relaxed_in": "r²SCAN", "before_relaxation": {"source": "a calculated one from the Alexandria database", "space_group": "I4/mmm", "cell": {"a": 4.013, "c": 12.345}, "sites": [["Y", "2a", 0, 0, 0], ["Ta", "4d", 0, 0.5, 0.25], ["Ga", "4e", 0, 0, 0.4003]]}}, "notes_on_the_results": {"notes": ["No lower state came from starting with parallel or opposed spins."]}, "run_times": {"relaxation_and_ground_state": ["The learned potential PET-MAD, first guess at the structure, which DFT may not use (5 atoms): 18 s on 4 vCPUs (AMD EPYC).", "r²SCAN single point, 11 runs: from 7 s (5 atoms, 288 k-points, light settings) to 34 s (10 atoms, 144 k-points, spin-polarised, light settings) on 4 vCPUs (Intel Xeon), summing to 3.1 min.", "r²SCAN relaxation (5 atoms, 400 k-points, 5 steps): 13 s on 4 vCPUs (Intel Xeon).", "r²SCAN single point with band energies (5 atoms, 512 k-points, bands at 187 k-points): 19 s on 4 vCPUs (Intel Xeon).", "r²SCAN single point with density of states (5 atoms, 243 k-points, 1,944-point k-mesh for the density of states): 12 s on 4 vCPUs (Intel Xeon).", "r²SCAN+SOC single point with density of states (5 atoms, 243 k-points, 1,944-point k-mesh for the density of states): 18 s on 16 vCPUs (Intel Xeon).", "Together these used 21 vCPU-minutes."]}}